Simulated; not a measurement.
{"material": "amorphous Si₅₉Al₂₅La₁₆ oxynitride with 27% N", "nominal_atomic_percent": {"Al": 9.68, "La": 6.2, "N": 16.54, "O": 44.72, "Si": 22.85}, "how_its_cells_were_made": "The learned potential PET-MAD-S 1.6 cooled 6 melts of about 100 atoms (starting temperature 3700 to 4300 K) at 82 to 94 K/ps, with its pressure corrected to DFT's, to 45% of their starting temperature, and then to 300 K in a few ps. VASP, in r²SCAN+rVV10 without spin, then relaxed each glass's atoms and volume at 0 K. Springs kept the hot anions from pairing. So fast a quench leaves more disorder than a real glass has, and the composition may really crystallise or unmix.", "cell": "Number 3 of 6. One cell's values scatter about the glass's.", "atoms_in_the_cell": {"Al": 10, "La": 6, "N": 16, "O": 44, "Si": 22}, "structure": {"method": "A learned potential's quench, last relaxed in r²SCAN+rVV10 by our DFT code.", "cubic_cell_side_angstrom": 10.864, "positions_angstrom": {"Al": [[10.07, 10.29, 7.52], [7.49, 5.36, 0.25], [2.73, 7.1, 7.66], [8.28, 1.35, 8.16], [7.21, 1.63, 4.75], [2.81, 2.72, 0.84], [3.81, 1.76, 8.7], [8.35, 6.99, 7.63], [6.38, 9.08, 1.7], [0.22, 5.93, 5.41]], "La": [[8.86, 8.45, 4.31], [1.05, 0.47, 2.67], [5.34, 5.21, 8.56], [9.14, 10.03, 10.39], [2.55, 6.27, 0.44], [9.17, 3.76, 2.87]], "N": [[3.24, 3.24, 9.92], [6.42, 9.42, 10.7], [2.77, 2.77, 4.47], [4.31, 7.13, 6.51], [1.35, 4.7, 4.72], [10.6, 8.77, 8.48], [7.17, 8.2, 6.42], [7.49, 5.25, 7.09], [10.71, 9.45, 6.03], [6.17, 6.53, 10.64], [1.23, 6.88, 6.71], [9.45, 5.7, 8.71], [0.39, 7.07, 10.57], [3.68, 1.6, 2.26], [5.32, 9.86, 6.54], [5.43, 2.15, 4.8]], "O": [[2.37, 4.13, 1.94], [7.05, 5.02, 2.02], [5.0, 3.07, 7.76], [1.03, 0.72, 4.94], [4.98, 9.87, 2.34], [8.11, 1.57, 3.16], [6.81, 7.63, 2.66], [5.19, 5.91, 3.94], [5.71, 0.94, 0.73], [8.24, 10.46, 7.36], [0.39, 2.84, 2.89], [3.32, 10.51, 0.44], [7.45, 10.63, 4.9], [5.05, 0.61, 9.11], [2.42, 8.12, 9.11], [0.16, 7.1, 3.97], [0.94, 9.84, 10.55], [6.9, 1.56, 6.76], [7.96, 7.98, 9.1], [2.88, 6.92, 4.24], [1.64, 9.26, 4.0], [2.95, 5.61, 8.71], [9.33, 5.21, 0.5], [9.93, 0.67, 8.69], [7.91, 9.88, 2.03], [7.56, 0.83, 9.71], [3.78, 4.81, 5.87], [9.74, 0.72, 1.26], [9.88, 10.36, 3.49], [7.32, 4.26, 9.69], [2.54, 9.82, 6.41], [7.74, 5.91, 4.33], [3.97, 1.22, 6.84], [3.76, 0.17, 4.49], [1.56, 1.48, 0.48], [0.84, 4.57, 9.86], [5.42, 7.91, 8.56], [9.6, 7.18, 6.34], [2.39, 0.69, 8.95], [2.0, 3.58, 7.36], [8.84, 2.98, 7.95], [7.81, 3.35, 4.88], [9.72, 4.81, 5.29], [1.95, 7.67, 1.98]], "Si": [[6.49, 7.96, 9.83], [4.0, 1.73, 3.96], [7.04, 9.95, 6.32], [2.42, 3.88, 5.75], [8.12, 4.8, 5.57], [5.38, 2.12, 6.5], [10.39, 5.69, 10.1], [6.59, 6.1, 3.16], [0.9, 8.39, 9.66], [4.42, 0.26, 1.5], [8.39, 4.42, 8.4], [2.05, 0.22, 10.42], [4.05, 6.23, 5.09], [1.26, 10.1, 5.39], [1.7, 3.66, 3.44], [3.9, 10.63, 6.06], [0.04, 8.0, 6.98], [5.52, 8.2, 6.94], [2.15, 4.15, 8.93], [8.83, 0.25, 2.51], [6.12, 0.21, 10.2], [1.65, 7.69, 3.54]]}}, "density": {"method": "The volume that VASP's r²SCAN+rVV10 gave after the learned potential's quench.", "known_error": "It was 4% from the measured density (root mean square) in 45 oxide glasses and dense films.", "g_per_cm3": 3.43}, "thermal_conductivity": {"method": "Calculated by the harmonic theory of Allen and Feldman, in r²SCAN+rVV10 without spin, by our plane-wave PAW DFT code. That relaxed the cell's atoms again at its volume, to 0.003 eV/Å, and found its force constants by perturbation theory, at 500 eV and Γ. They were interpolated to 4×4×4 wavevectors, with the long-ranged forces of the Born charges. A mode's diffusivity sums its couplings to the others by the heat flux, and we gave that sum's delta function a Gaussian's standard deviation of 1.5 meV, which is four spacings of the lower half of the modes. The modes have Bose–Einstein statistics, and the structure is frozen at every temperature. Anharmonicity, the long free paths of sound waves, any electrons' heat and a film's interfaces are left out.", "known_error": "It usually reads low, and it failed its check on films. For about 55 bulk oxide glasses at room temperature, it gave a median 0.8 of the measured value, and 0.65 to 1.1 for eight in ten. About a quarter of those were measured as diffusivities, which we multiplied by our own heat capacities. For 19 oxide and nitride films the median was 0.8 too, but that range was 0.5 to 1.6, and it predicted the changes between one laboratory's films no better than assuming none. In–Zn and In–Ga–Zn oxides read 0.45 to 0.75, and no oxide of Hf or Zr could be checked. Other temperatures are nearly unchecked, and the cold values can be much lower still, as Si₃N₄'s was at 100 K.", "at_300_k_w_per_m_k": 0.831, "along_x_y_and_z_at_300_k_w_per_m_k": [0.824, 0.826, 0.845], "by_temperature_w_per_m_k": {"100 K": 0.355, "150 K": 0.531, "200 K": 0.662, "250 K": 0.759, "300 K": 0.831, "400 K": 0.927, "500 K": 0.985, "600 K": 1.02}}, "dielectric_response": {"method": "Perturbation theory in r²SCAN+rVV10 by our DFT code, on a shifted 2×2×2 mesh, with the ions' part from the harmonic modes at Γ. One soft mode can dominate that part in a cell.", "known_error": "These weren't themselves checked against measurements. In 356 oxide cells both constants were a median 2% above those of a method in VASP, whose static constant erred by about 25% against measured oxides. That one was 1.6 to 1.8 times too high for five of nine films with much La or Zr, and only 0.4 to 0.6 of the four highest measured constants, those of Nb₂O₅, SrTa₂O₆, LaLuO₃ and a bismuth borate.", "electronic_dielectric_constant": 3.12, "static_dielectric_constant": 8.75, "mean_born_charges_e": {"Al": 2.77, "La": 3.93, "N": -2.19, "O": -1.92, "Si": 3.1}}, "run_times": ["r²SCAN+rVV10 relaxation, perturbation theory with a field and Allen–Feldman sums in our DFT code (98 atoms): 437 s on 16 vCPUs (AMD EPYC)."]}